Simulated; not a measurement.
{"film": "organosilicate glass (SiCOH) with CH₂ as a quarter of its bridges", "guest": "Rh", "charge": "0", "method": "Plane-wave PAW DFT in our DFT code, at Γ, in fixed periodic cells with one added atom of the guest. Many starts were proposed by a learned potential, and r²SCAN found every structure here, with a cutoff of 330 eV, coarse grids and a held total spin. Energies are single points at those structures, with a free spin and the program's search for lower electronic states, in r²SCAN, r²SCAN+rVV10 and PBEsol at 570 eV, and in HSE06 and DD-PBE0 at 510 eV. (The cutoffs are smooth, and the program's warnings quote their upper ends, 10% higher.) Another method may prefer another site, spin or path than r²SCAN's. DD-PBE0 is PBE0 with 1/ε∞ of exact exchange, here 0.44. A full shell with a wide gap was tested for a magnetic state only in r²SCAN. There is no spin–orbit coupling, and no thermal or zero-point term. A cell's highest filled and lowest empty Kohn–Sham levels are given where they lie at the guest, shifted for its images, which can put them outside the gap.", "cells": "The film is modelled by 5 periodic cells, with no surface, which were chosen from 12 for a low energy and a wide gap. Each was built from chosen groups, with no dangling bond, by Wooten, Winer and Weaire's bond switching on our own rough springs, at a chosen 1.75 g/cm³, so its chemistry is assumed, and a deposited film has more defects. The learned potential PET-MAD-S 1.6 then relaxed each, with or without a brief anneal, and kept whichever of 50 or more local disturbances lowered it, and r²SCAN+rVV10 relaxed it to zero stress. This record uses 3 of them.", "check_against_measurements": "This film and charge haven't been checked. In the method's main check, which it missed, singly charged ions' barriers in SiO₂ and As₂Se₃ were about a quarter too low. Six looser comparisons were from 56% too low to 31% too high, and four disputed or doubtful measurements were missed by factors of 2 to 9.", "known_errors": "Cells' barriers scatter by a median 21% of their mean. A missed chain leaves a barrier too high, and a missed site too low. Searched twice as hard from another seed, 11 barriers under 2.8 eV moved by a mean of 7% (37% at worst). Higher ones are usually too high: 11 moved by a mean of 12% (39% at worst), mostly downwards. The RPA, at r²SCAN's structures, differed from 113 full shells' barriers by a mean of 4%, and VASP's r²SCAN from 14 barriers by 1%. In cells four times as large, 9 barriers at charge +1 moved by a mean of 1.4%, and 3 other saddles weren't found again. Real films have rarer and deeper traps, and other defects, than a few small cells do.", "film_alone": {"atoms_in_a_cell": {"Si": 32, "C": 16, "O": 48, "H": 32}, "density_g_per_cm3": 1.85, "r²SCAN_permittivity_at_Γ_as_a_median_of_three_cells": {"static": 3.51, "optical": 2.25}, "gap_at_Γ_eV": {"r²SCAN": 5.6, "r²SCAN+rVV10": 5.43, "PBEsol": 5.04, "HSE06": 6.34, "DD-PBE0": 8.67}}, "definitions": "A cell's barrier is the highest top on the lowest chain of hops found that takes the guest from its lowest site to a site at least 10 Å away, and counts from the lowest site. The search, in r²SCAN, pulled the guest from the low sites in many directions, ran elastic bands between some of them, converged the saddles that mattered, and relaxed to both sides of each. The other methods were run only at the first site and r²SCAN's one or two highest tops, so they can miss their own highest. It's that atom's own barrier, with no field and no other defect. The charge is the whole cell's, and the barrier has no correction for its images. The film's strain energy is that of its atoms as they stand, with the guest taken away, over the untouched film. Its lasting change compares the last site with the first, each emptied and relaxed. Two of the film's atoms count as bonded up to 0.33 Å over their covalent radii's sum, unless both are Si, Ge, B or P and they share two or more N, O or C neighbours. A bond is listed as broken or made only if their distance also changes by over 0.5 Å, and a metal's contacts with metals, Si or Ge aren't listed.", "this_charge's_mean_energy_over_the_stablest_at_mid-gap_eV": {"r²SCAN": 0.0, "HSE06": 0.0}, "mean_barrier_eV": {"r²SCAN": 1.24, "r²SCAN+rVV10": 1.24, "PBEsol": 1.26, "HSE06": 1.11, "DD-PBE0": 1.05}, "methods_spread_percent_of_r²SCAN's": 17, "methods_agree_on_the_cells'_order": false, "rates": {"about": "log₁₀ of the rate a second of such a move, from each method's mean barrier, with an assumed prefactor of 10¹³ a second, no field, and the film and the charge unchanged. An error of 0.2 eV is 1.5 powers of ten at 400 °C.", "100 °C": {"r²SCAN": -3.7, "r²SCAN+rVV10": -3.7, "PBEsol": -4.0, "HSE06": -2.0, "DD-PBE0": -1.2, "r²SCAN's_slowest_and_fastest_cells": [-5.9, -2.4]}, "400 °C": {"r²SCAN": 3.7, "r²SCAN+rVV10": 3.7, "PBEsol": 3.6, "HSE06": 4.7, "DD-PBE0": 5.1, "r²SCAN's_slowest_and_fastest_cells": [2.5, 4.4]}}, "by_cell": {"cell 1": {"search": "305 pulls and 13 bands met 148 sites and 30 converged saddles, in 11,244 force calls, of which the last 3,740 gained little or nothing.", "barrier_eV": {"r²SCAN": 1.14, "r²SCAN+rVV10": 1.13, "PBEsol": 1.32, "HSE06": 1.0, "DD-PBE0": 0.89}, "r²SCAN": {"lowest_site": {"neighbours_Å": "C 2.02, Si 2.24, O 2.31", "guest's_Hirshfeld_moment_μB": 0.87, "highest_filled_level": {"over_the_film's_valence_edge_eV": 1.87, "share_on_the_guest": 0.78}, "lowest_empty_level": {"over_the_film's_valence_edge_eV": 3.24, "share_on_the_guest": 0.75}, "film's_strain_energy_eV": 3.85}, "highest_top": {"distance_from_the_lowest_site_Å": 5.1, "film's_bonds_changed_since_then": {"made": {"Si–C": 1}}, "neighbours_Å": "H 1.87, H 1.96, O 2.49", "guest's_Bader_charge_e": 0.1, "cell's_moment_μB": 1.0, "guest's_Hirshfeld_moment_μB": 0.98, "highest_filled_level": {"over_the_film's_valence_edge_eV": 3.18, "share_on_the_guest": 0.78}, "lowest_empty_level": {"over_the_film's_valence_edge_eV": 4.32, "share_on_the_guest": 0.82}, "film's_strain_energy_eV": 0.33, "atoms_within_3.6_Å_of_the_guest_xyz": "H -0.60 -1.31 1.19; H 0.78 1.66 0.67; H -0.39 -2.32 -0.35; O 1.92 0.47 -1.52; C -0.98 -2.22 0.57; C 0.78 2.76 0.37; O -0.34 0.34 -2.92; H 2.35 0.16 2.20; Si 1.25 0.12 -2.97; O -1.99 2.61 0.32; Si -0.75 3.22 -0.56; H 1.71 2.93 -0.18; H 2.68 -2.10 -0.79; Si -2.80 -2.17 0.18; O -0.86 2.76 -2.10"}, "hops": [{"neighbours_at_the_top_Å": "H 2.10, H 2.18, C 2.19, Si 2.19, H 2.21, C 2.26", "neighbours_there_Å": "H 1.75, H 1.91, H 1.91", "guest_moves_Å": 3.8, "film's_largest_move_Å": 1.8, "lesser_sites_passed": 1}, {"neighbours_at_the_top_Å": "H 1.93, H 1.98, H 2.16, O 2.30", "neighbours_there_Å": "H 1.89, H 1.89, O 2.26", "guest_moves_Å": 1.4, "film's_largest_move_Å": 0.3}, {"neighbours_at_the_top_Å": "H 1.87, H 1.96, O 2.49", "neighbours_there_Å": "H 1.75, O 2.34, Si 2.43", "guest_moves_Å": 1.8, "film's_largest_move_Å": 0.5}, {"neighbours_at_the_top_Å": "H 2.08, C 2.17, Si 2.26, O 2.27", "neighbours_there_Å": "C 1.96, O 2.20, Si 2.25", "guest_moves_Å": 1.5, "film's_largest_move_Å": 2.1}, {"neighbours_at_the_top_Å": "C 1.99, Si 2.21, O 2.37", "neighbours_there_Å": "C 2.01, Si 2.22, O 2.33", "guest_moves_Å": 2.2, "film's_largest_move_Å": 2.3, "lesser_sites_passed": 1}, {"neighbours_at_the_top_Å": "H 1.88, H 1.94, H 2.18, O 2.35", "neighbours_there_Å": "H 1.81, H 2.17, H 2.24, O 2.38, O 2.60", "guest_moves_Å": 1.7, "film's_largest_move_Å": 1.6, "lesser_sites_passed": 2}], "film's_bonds_changed_at_the_end": {"made": {"Si–C": 1}}, "lasting_change_in_the_film_eV": 0.0}}, "cell 2": {"search": "9 paths that a learned potential proposed, 189 pulls (4 of them drawing together atoms of the film that had lost a bond) and 14 bands met 119 sites and 44 converged saddles, in 8,882 force calls, of which the last 3,845 gained little or nothing.", "barrier_eV": {"r²SCAN": 1.4, "r²SCAN+rVV10": 1.39, "PBEsol": 1.36, "HSE06": 1.25, "DD-PBE0": 1.14}, "r²SCAN": {"lowest_site": {"neighbours_Å": "C 2.03, Si 2.21, O 2.59", "highest_filled_level": {"over_the_film's_valence_edge_eV": 1.76, "share_on_the_guest": 0.83}, "lowest_empty_level": {"over_the_film's_valence_edge_eV": 3.31}, "film's_strain_energy_eV": 3.84}, "highest_top": {"distance_from_the_lowest_site_Å": 2.5, "film's_bonds_changed_since_then": {"made": {"Si–C": 1}}, "neighbours_Å": "H 1.73, H 2.02", "guest's_Bader_charge_e": 0.13, "cell's_moment_μB": 1.0, "guest's_Hirshfeld_moment_μB": 0.97, "highest_filled_level": {"over_the_film's_valence_edge_eV": 3.04, "share_on_the_guest": 0.79}, "lowest_empty_level": {"over_the_film's_valence_edge_eV": 4.22, "share_on_the_guest": 0.84}, "film's_strain_energy_eV": 0.46}, "hops": [{"neighbours_at_the_top_Å": "H 1.73, H 2.02", "neighbours_there_Å": "C 2.02, Si 2.22, O 2.58, O 2.64", "guest_moves_Å": 4.4, "film's_largest_move_Å": 2.5, "lesser_sites_passed": 4}, {"neighbours_at_the_top_Å": "H 1.80, H 2.05, H 2.23, O 2.31, Si 2.59", "neighbours_there_Å": "C 2.02, H 2.10, Si 2.26, H 2.32", "guest_moves_Å": 9.8, "film's_largest_move_Å": 4.1, "lesser_sites_passed": 16}, {"neighbours_at_the_top_Å": "C 1.88, H 2.07, Si 2.25, Si 2.30", "neighbours_there_Å": "H 2.03, C 2.07, Si 2.23, O 2.48, O 2.55", "guest_moves_Å": 3.1, "film's_largest_move_Å": 2.2, "lesser_sites_passed": 3}, {"neighbours_at_the_top_Å": "H 1.62, H 2.00, H 2.18, O 2.46", "neighbours_there_Å": "H 1.53, C 2.08, H 2.13, O 2.31", "guest_moves_Å": 4.3, "film's_largest_move_Å": 1.4, "lesser_sites_passed": 4}, {"neighbours_at_the_top_Å": "H 1.93, O 2.23, O 2.29", "neighbours_there_Å": "H 1.52, C 2.08, O 2.28, O 2.55, O 2.60", "guest_moves_Å": 4.7, "film's_largest_move_Å": 1.4, "lesser_sites_passed": 6}, {"neighbours_at_the_top_Å": "H 1.71, O 2.56, Si 2.58", "neighbours_there_Å": "H 1.74, H 2.27, Si 2.57", "guest_moves_Å": 4.9, "film's_largest_move_Å": 1.4, "lesser_sites_passed": 10}], "film's_bonds_changed_at_the_end": {"made": {"Si–C": 1}}, "lasting_change_in_the_film_eV": 0.0}}, "cell 3": {"search": "7 paths that a learned potential proposed, 172 pulls (13 of them drawing together atoms of the film that had lost a bond) and 11 bands met 107 sites and 31 converged saddles, in 8,178 force calls, of which the last 4,136 gained little or nothing.", "barrier_eV": {"r²SCAN": 1.18, "r²SCAN+rVV10": 1.2, "PBEsol": 1.11, "HSE06": 1.1, "DD-PBE0": 1.12}, "r²SCAN": {"lowest_site": {"neighbours_Å": "H 1.54, H 1.89, C 2.06, O 2.29", "guest's_Bader_charge_e": 0.44, "highest_filled_level": {"over_the_film's_valence_edge_eV": 1.73, "share_on_the_guest": 0.7}, "lowest_empty_level": {"over_the_film's_valence_edge_eV": 3.05, "share_on_the_guest": 0.79}, "film's_strain_energy_eV": 4.65}, "highest_top": {"distance_from_the_lowest_site_Å": 8.3, "film's_bonds_changed_since_then": {"made": {"C–H": 1}}, "neighbours_Å": "H 1.69, H 2.12, O 2.32", "guest's_Bader_charge_e": 0.1, "cell's_moment_μB": 1.0, "guest's_Hirshfeld_moment_μB": 0.9, "highest_filled_level": {"over_the_film's_valence_edge_eV": 2.81, "share_on_the_guest": 0.8}, "lowest_empty_level": {"over_the_film's_valence_edge_eV": 4.15, "share_on_the_guest": 0.75}, "film's_strain_energy_eV": 0.49}, "hops": [{"neighbours_at_the_top_Å": "H 1.53, H 1.59, C 1.91, O 2.39", "neighbours_there_Å": "H 1.53, C 2.09, H 2.21, O 2.36", "guest_moves_Å": 4.0, "film's_largest_move_Å": 1.7, "lesser_sites_passed": 5}, {"neighbours_at_the_top_Å": "H 2.10, C 2.17, Si 2.29, O 2.41", "neighbours_there_Å": "C 2.08, Si 2.21, O 2.33, O 2.50", "guest_moves_Å": 0.9, "film's_largest_move_Å": 2.3, "lesser_sites_passed": 1}, {"neighbours_at_the_top_Å": "H 1.98, Si 2.20, O 2.28, C 2.37, O 2.60", "neighbours_there_Å": "H 1.52, C 2.07, O 2.35, O 2.49", "guest_moves_Å": 5.2, "film's_largest_move_Å": 1.7, "lesser_sites_passed": 4}, {"neighbours_at_the_top_Å": "H 2.05, O 2.29, O 2.34, Si 2.40", "neighbours_there_Å": "C 2.03, Si 2.23, O 2.46", "guest_moves_Å": 1.0, "film's_largest_move_Å": 2.5, "lesser_sites_passed": 1}, {"neighbours_at_the_top_Å": "H 1.69, H 2.12, O 2.32", "neighbours_there_Å": "H 1.53, C 2.07", "guest_moves_Å": 3.1, "film's_largest_move_Å": 1.6, "lesser_sites_passed": 3}, {"neighbours_at_the_top_Å": "H 1.61, H 2.12, H 2.17", "neighbours_there_Å": "H 1.99, C 2.07, Si 2.22, O 2.50, O 2.58", "guest_moves_Å": 3.1, "film's_largest_move_Å": 1.7, "lesser_sites_passed": 1}], "film's_bonds_changed_at_the_end": {"broken": {"Si–C": 1}, "made": {"C–H": 1}}, "lasting_change_in_the_film_eV": 0.0}}}, "run_times": ["further relaxations at one charge, in r²SCAN at the searches' cutoff, in our DFT code, 3 runs (129 atoms): 2,324 to 5,380 s each on 16 vCPUs (AMD EPYC, Intel Xeon).", "a stretch of the search for hops, in r²SCAN at the searches' cutoff, in our DFT code, 4 runs (129 atoms): 8,767 to 12,190 s each on 16 vCPUs (Intel Xeon).", "a stretch of the search for hops, in r²SCAN at the searches' cutoff, in our DFT code, 4 runs (129 atoms): 469 to 2,819 s each on one H100.", "single points in r²SCAN, with the search for lower states, in our DFT code, 9 runs (128 to 129 atoms): 298 to 655 s each on 8 vCPUs (AMD EPYC, AMD EPYC 9755, Intel Xeon).", "single points in r²SCAN, then r²SCAN+rVV10, then PBEsol, with the search for lower states, in our DFT code, 9 runs (129 atoms): 201 to 416 s each on 8 vCPUs (AMD EPYC, AMD EPYC 9755, Intel Xeon).", "single points in HSE06, then DD-PBE0, with the search for lower states, in our DFT code, 9 runs (129 atoms): 32 to 54 s each on one H100.", "relaxations of the film with the guest taken out, in r²SCAN at the searches' cutoff, in our DFT code, 3 runs (128 atoms): 167 to 260 s each on 4 vCPUs (AMD EPYC, AMD EPYC 9755).", "searches for saddles and their ends with a learned potential, and not DFT, 4 runs (129 atoms): 473 to 639 s each on one shared H100.", "saddles from proposed paths, in r²SCAN at the searches' cutoff, in our DFT code, 2 runs (129 atoms): 259 to 459 s each on one H100."]}